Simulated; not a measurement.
{"title": "Co-reactant's ligand exchange, on hydroxylated monoclinic HfO₂(-111), with 2.3 terminal OH and 2.3 bridging OH per nm²: first Hf(NMe₂)₄ binds at O–H and loses NMe₂ as HNMe₂; and in this step H₂O replaces the grafted group's NMe₂ with OH, releasing HNMe₂", "sort": "co-reactant's ligand exchange", "process": "Steps of this sort occur in a co-reactant's half-cycle of atomic layer deposition. These molecules and this surface are one of many combinations that were calculated for comparison, and need not be a working process.", "equation": "O–Hf(NMe₂)₃* + H₂O → O–Hf(NMe₂)₂(OH)* + HNMe₂", "notation": "A star marks what is bound to the surface. The atoms before a grafted atom count the surface's hydrogens that its ligands have taken, and it may be bonded to more. NMe₂ is dimethylamido.", "surface": "hydroxylated monoclinic HfO₂(-111), with 2.3 terminal OH and 2.3 bridging OH per nm², carrying the product of O–H* + Hf(NMe₂)₄ → O–Hf(NMe₂)₃* + HNMe₂. Its Hf atom is bonded to two O of the face's own", "molecules": ["Hf(NMe₂)₄, tetrakis(dimethylamido)hafnium (TDMAH)", "H₂O, water", "HNMe₂, dimethylamine"], "series": [{"series": "on several surfaces: first Hf(NMe₂)₄ binds at X–H and loses NMe₂ as HNMe₂; and in this step H₂O replaces the grafted group's NMe₂ with OH, releasing HNMe₂", "what_changes": "the surface", "here": "hydroxylated monoclinic HfO₂(-111), with 2.3 terminal OH and 2.3 bridging OH per nm²"}, {"series": "on hydroxylated monoclinic HfO₂(-111), with 2.3 terminal OH and 2.3 bridging OH per nm²: first M(NMe₂)₄ binds at O–H and loses NMe₂ as HNMe₂; and in this step H₂O replaces the grafted group's NMe₂ with OH, releasing HNMe₂", "what_changes": "the central atom M", "here": "Hf"}, {"series": "on hydroxylated monoclinic HfO₂(-111), with 2.3 terminal OH and 2.3 bridging OH per nm²: first HfL₄ binds at O–H and loses L as HL; and in this step H₂O replaces the grafted group's L with OH, releasing HL", "what_changes": "the ligand L", "here": "NMe₂"}, {"series": "on hydroxylated monoclinic HfO₂(-111), with 2.3 terminal OH and 2.3 bridging OH per nm²: first a precursor of Hf binds at O–H and loses NMe₂ as HNMe₂; and in this step H₂O replaces the grafted group's NMe₂ with OH, releasing HNMe₂", "what_changes": "the rest of the precursor", "here": "Hf(NMe₂)₄"}, {"series": "on hydroxylated monoclinic HfO₂(-111), with 2.3 terminal OH and 2.3 bridging OH per nm²: H₂O replaces one NMe₂ of grafted Hf(NMe₂)₄", "what_changes": "the number of ligands lost to the surface before", "here": 1}], "method": {"slab": "The slab was cut from the bulk crystal, with 3 trilayers, of which the lowest is held. Water was split on it, at places that were sought with the learned potential PET-MAD and ranked in r²SCAN+rVV10. Its back has the same ending, which is held too. The cell has r²SCAN+rVV10's own lattice constants. A terminal OH can lean over to bridge two Hf at almost no change of energy, so an adsorbate can move it. On the like face of ZrO₂ every OH is bridging. For this record DFT relaxed all but the 45 held atoms of the slab's 153 (Hf₃₇C₆H₂₉N₃O₇₈), in a periodic cell of 11.87 by 12.09 Å at 114° (1.31 nm²) that is 30 Å high.", "dft": "Plane-wave PAW DFT in our DFT code, with a cutoff of 540 eV (around which the plane waves fade out), the Γ point alone, Gaussian smearing of 0.01 eV and a dipole correction. Each gas is one molecule in a box, at the same cutoff. Structures were converged on r²SCAN+rVV10's own forces, to 0.03 eV/Å unless a doubt says otherwise, by our optimiser, in which a learned potential only chooses the next point. Each energy is then a single point with a search for lower electronic states, magnetic ones included. The values in HSE06-D3(BJ), rev-vdW-DF2, RPBE and ωB97M-V are such single points on r²SCAN+rVV10's structures, and not those methods' own minima or saddles. RPBE has no dispersion term, so can put a state that dispersion binds, as it does a large adsorbed molecule, far too high.", "search": "Paths were searched with the potential PET-MAD (PET-MAD-S 1.6, learned from r²SCAN without spin), with D3(BJ) added. From 7 choices of reacting atoms it relaxed 194 poses with the bonds half made, tried to climb from 32 of them to saddles, and drove the bonds from 20 other starts, and found 26 paths, repeats included. The choices were of these sorts: at the grafted Hf, with the molecule's hydrogen going straight to the NMe₂; at the grafted Hf, with the molecule's proton passed on by an OH bonded to two Hf; at the grafted Hf, with the molecule's proton passed on by an OH bonded to one Hf. A second learned potential made 152 further searches for saddles and relaxed 200 poses of the adsorbed gas. 3 of the lowest paths were then tried in DFT. The record gives one that runs downhill from the gas if there is one, and otherwise the lowest, preferring those without side reactions. Each saddle has a negative curvature in DFT, and was followed down on both sides. A lower path, or another reaction altogether, may exist. Any barrier between the gas and the path's start wasn't searched for in DFT.", "zero_point_terms": "They are harmonic, from the vibrations of 12 atoms at and around the reacting bonds, with all the others held. Each is for r²SCAN+rVV10's own states, and needn't suit a method whose value is between others. None is given for a value whose free molecule isn't wholly among those atoms.", "warnings": "The optimiser's points go through the program's interface for dynamics, which can warn of a trajectory's energy whenever the search jumps to an unrelated structure. A real change of electronic state at a given structure shows against its single point, and is then listed as a doubt."}, "known_errors": ["This sort of step missed our check against measurements. Against 4 measured apparent activation energies, of silanes with silica's OH and of water with Al–CH₃, with zero-point terms added, r²SCAN+rVV10 was off by 0.27 eV on average (31% of their mean size), and too low in 2. On the same structures the error was 0.26 eV (30%) in HSE06-D3(BJ), 0.28 eV (33%) in rev-vdW-DF2, 0.48 eV (56%) in RPBE. Of 5 differences over 0.3 eV between those cases, r²SCAN+rVV10 had the right sign in 3, and was off by 0.45 eV (55%) on average. One reference was measured in supercritical CO₂, and one is our slope through two measured rates. No barrier of a metal precursor, or on a nitride, was checked. As a rough test of energies, one molecule's ligand exchanges in r²SCAN+rVV10 released this share of a whole cycle's measured heat, which includes the film's condensation: 72% for Al₂O₃.", "In 97 random steps of this kind, searched with one potential, a second search with twice the tries found a path more than 0.1 eV lower, or one with no barrier, in 16, where barriers averaged 0.9 eV. Three slower ones hadn't ended, and neither search can find a mechanism that wasn't among its routes.", "On our structures, mostly of non-metals, VASP's single points repeated 133 of r²SCAN+rVV10's barriers to 0.008 eV on average (1% of their mean size), and 159 reaction energies to 0.012 eV (1%). A finer k-mesh moved such values by under 0.01 eV on average (under 1%), and by 0.17 eV at most.", "Energies are electronic ones, extrapolated to no smearing, with no zero-point, thermal or entropy terms and no spin–orbit coupling. They hold for this slab and coverage, and the slab's size wasn't varied for this case."], "doubts": ["Some of these results are doubtful; see the notes after them."], "reacting_bonds": {"site_and_mechanism": "at the grafted Hf, with the molecule's hydrogen going straight to the NMe₂", "bonds_to_form": ["H155–N128", "Hf126–O154"], "bonds_to_break": ["O154–H155"], "bonds_free_to_break_or_stay": ["Hf126–N128"]}, "outcome": "One saddle was found on the path.", "values": [{"quantity": "barrier", "definition": "The energy of the saddle less that of the adsorbed complex. The path itself starts 0.07 eV above the latter, and no barrier between those two was calculated.", "eV": {"r²SCAN+rVV10": 1.46, "HSE06-D3(BJ)": 1.45, "rev-vdW-DF2": 1.36, "RPBE": 1.24, "ωB97M-V": 1.54}, "agreement": "The slab's 4 methods with dispersion span 0.18 eV, or 12% of r²SCAN+rVV10's value.", "zero_point_term_to_add_eV": {"r²SCAN+rVV10": -0.1}}, {"quantity": "saddle's energy from the gas", "definition": "The energy of the saddle less that of the reactants apart. It's negative where the saddle lies below the gas's level.", "eV": {"r²SCAN+rVV10": 0.1, "HSE06-D3(BJ)": 0.19, "rev-vdW-DF2": 0.18, "RPBE": 0.63, "ωB97M-V": 0.19}, "agreement": "The slab's 4 methods with dispersion agree on the sign, and span 0.09 eV. RPBE, without dispersion, has the same sign as r²SCAN+rVV10.", "zero_point_term_to_add_eV": {"r²SCAN+rVV10": 0.03}}, {"quantity": "reverse barrier", "definition": "The energy of the saddle less that of the path's end.", "eV": {"r²SCAN+rVV10": 1.05, "HSE06-D3(BJ)": 1.08, "rev-vdW-DF2": 1.04, "RPBE": 1.47, "ωB97M-V": 1.13}, "agreement": "The slab's 4 methods with dispersion span 0.09 eV, or 9% of r²SCAN+rVV10's value.", "zero_point_term_to_add_eV": {"r²SCAN+rVV10": -0.08}}, {"quantity": "adsorption energy", "definition": "The energy of the adsorbed complex less that of the reactants apart. It's negative where the gas binds, before it reacts. Only places near the reacting sites were searched.", "eV": {"r²SCAN+rVV10": -1.36, "HSE06-D3(BJ)": -1.26, "rev-vdW-DF2": -1.18, "RPBE": -0.61, "ωB97M-V": -1.34}, "agreement": "The slab's 4 methods with dispersion agree on the sign, and span 0.18 eV, or 13% of r²SCAN+rVV10's value. RPBE, without dispersion, has the same sign as r²SCAN+rVV10.", "zero_point_term_to_add_eV": {"r²SCAN+rVV10": 0.12}}, {"quantity": "reaction energy", "definition": "The energy of the products apart less that of the reactants apart. It's negative where the step releases energy. The surface after was relaxed from this path's end, and may not be in its lowest form.", "eV": {"r²SCAN+rVV10": -0.71, "HSE06-D3(BJ)": -0.63, "rev-vdW-DF2": -0.67, "RPBE": -0.91, "ωB97M-V": -0.69}, "agreement": "The slab's 4 methods with dispersion agree on the sign, and span 0.08 eV, or 11% of r²SCAN+rVV10's value. RPBE, without dispersion, has the same sign as r²SCAN+rVV10."}, {"quantity": "reaction energy before anything leaves", "definition": "The energy of the path's end less that of the reactants apart.", "eV": {"r²SCAN+rVV10": -0.94, "HSE06-D3(BJ)": -0.88, "rev-vdW-DF2": -0.87, "RPBE": -0.84, "ωB97M-V": -0.94}, "agreement": "The slab's 4 methods with dispersion agree on the sign, and span 0.07 eV, or 7% of r²SCAN+rVV10's value. RPBE, without dispersion, has the same sign as r²SCAN+rVV10.", "zero_point_term_to_add_eV": {"r²SCAN+rVV10": 0.11}}, {"quantity": "desorption energy of what leaves", "definition": "The energy of the products apart less that of the path's end. It includes the surface's relaxation afterwards, and no barrier to it was searched for.", "eV": {"r²SCAN+rVV10": 0.23, "HSE06-D3(BJ)": 0.25, "rev-vdW-DF2": 0.2, "RPBE": -0.07, "ωB97M-V": 0.24}, "agreement": "The slab's 4 methods with dispersion agree on the sign, and span 0.05 eV, or 22% of r²SCAN+rVV10's value. RPBE, without dispersion, has the opposite sign to r²SCAN+rVV10."}], "rate_constants": {"about": "log₁₀ of rates in s⁻¹ over one saddle at one site, by harmonic transition-state theory. Each takes its method's energies, and r²SCAN+rVV10's quantum vibrations of the atoms that the zero-point terms cover, with those under 50 cm⁻¹ raised to that. The spread is that of the methods with dispersion. It isn't the whole error, since tunnelling, other paths, anharmonic motion and the other atoms' entropy are left out. None is given where a barrier is too low for the theory, or from a molecule that the method binds by under 3kT. They haven't been checked against measurements, and aren't rates of growth or etching.", "tables": [{"of": "From the gas over the saddle. It's for a free site and an ideal gas at 1 Torr, and holds while adsorbed molecules mostly desorb again. None is given where they would mostly fill the site.", "rates": [{"celsius": 300, "log10_per_second": {"r²SCAN+rVV10": null, "HSE06-D3(BJ)": 0.1, "rev-vdW-DF2": 0.3, "RPBE": -3.7, "ωB97M-V": 0.1}}, {"celsius": 400, "log10_per_second": {"r²SCAN+rVV10": 1.1, "HSE06-D3(BJ)": 0.4, "rev-vdW-DF2": 0.5, "RPBE": -2.8, "ωB97M-V": 0.4}, "spread_in_decades": 0.7}]}, {"of": "From the adsorbed complex over the saddle. The molecule can desorb instead, so this doesn't rank gases by how readily they react.", "rates": [{"celsius": 100, "log10_per_second": {"r²SCAN+rVV10": -5.7, "HSE06-D3(BJ)": -5.5, "rev-vdW-DF2": -4.3, "RPBE": -2.7, "ωB97M-V": -6.7}, "spread_in_decades": 2.4}, {"celsius": 200, "log10_per_second": {"r²SCAN+rVV10": -1.7, "HSE06-D3(BJ)": -1.6, "rev-vdW-DF2": -0.6, "RPBE": 0.6, "ωB97M-V": -2.5}, "spread_in_decades": 1.9}, {"celsius": 300, "log10_per_second": {"r²SCAN+rVV10": 0.9, "HSE06-D3(BJ)": 1.0, "rev-vdW-DF2": 1.8, "RPBE": 2.8, "ωB97M-V": 0.2}, "spread_in_decades": 1.6}, {"celsius": 400, "log10_per_second": {"r²SCAN+rVV10": 2.7, "HSE06-D3(BJ)": 2.8, "rev-vdW-DF2": 3.4, "RPBE": 4.4, "ωB97M-V": 2.1}, "spread_in_decades": 1.3}]}, {"of": "Backwards from the path's end over the saddle. The molecule can desorb instead, so this doesn't rank gases by how readily they react.", "rates": [{"celsius": 100, "log10_per_second": {"r²SCAN+rVV10": -0.8, "HSE06-D3(BJ)": -1.2, "rev-vdW-DF2": -0.8, "RPBE": null, "ωB97M-V": -1.9}, "spread_in_decades": 1.1}, {"celsius": 200, "log10_per_second": {"r²SCAN+rVV10": 2.0, "HSE06-D3(BJ)": 1.7, "rev-vdW-DF2": 2.0, "RPBE": null, "ωB97M-V": 1.1}, "spread_in_decades": 0.9}, {"celsius": 300, "log10_per_second": {"r²SCAN+rVV10": 3.7, "HSE06-D3(BJ)": 3.5, "rev-vdW-DF2": 3.8, "RPBE": null, "ωB97M-V": 3.0}, "spread_in_decades": 0.8}, {"celsius": 400, "log10_per_second": {"r²SCAN+rVV10": 5.0, "HSE06-D3(BJ)": 4.8, "rev-vdW-DF2": 5.0, "RPBE": null, "ωB97M-V": 4.4}, "spread_in_decades": 0.6}]}]}, "notes": ["A separate search over sites and conformers found no product of this equation alone that lies more than 0.05 eV below this path's."], "states": {"about": "All of these are r²SCAN+rVV10's, unless a key names another method. An atom's number is its place in the cell, and a bonded neighbour is any atom within about 1.3 times the sum of the covalent radii, which at a saddle can be a mere contact. Energies count from the surface before the step, with any arriving gas far away. An imaginary wavenumber is from DFT's curvature along a direction that the optimiser's model gave, so its size is a lower limit. Stiff vibrations are the harmonic ones above 1300 cm⁻¹, of the atoms around the reacting bonds alone. A slab's gap and edges are those of the whole thin slab at its k-points, surface states and underside included, so they aren't the material's own. Where a molecule has no bound empty level, its LUMO is a state of its box. The dipole is the whole cell's, and is positive where its positive end is on top.", "in_order": [{"state": "the surface before the step", "is": "a minimum", "lengths_Å": {"Hf126–N128": 2.06}, "bonded_neighbours_Å": {"Hf126": "O120 1.91, O109 2.19, N128 2.06, N146 2.17, N137 2.19, C145 2.67", "N128": "C129 1.45, C127 1.45, Hf126 2.06"}, "bader_charges_e": {"Hf126": 2.49, "N128": -1.26}, "gap_eV": {"r²SCAN+rVV10": 3.42, "HSE06-D3(BJ)": 4.4}, "band_edges_from_the_vacuum_eV": {"r²SCAN+rVV10": {"highest_filled": -5.02, "lowest_empty": -1.61}, "HSE06-D3(BJ)": {"highest_filled": -5.63, "lowest_empty": -1.22}}, "dipole_e_Å": 0.43}, {"state": "the arriving gas", "is": "a molecule of H₂O", "lengths_Å": {"O154–H155": 0.96}, "stiff_vibrations_per_cm": [1642, 3811, 3913], "bonded_neighbours_Å": {"O154": "H155 0.96, H156 0.96", "H155": "O154 0.96"}, "bader_charges_e": {"O154": -1.13, "H155": 0.57}, "homo_lumo_gap_eV": {"r²SCAN+rVV10": 7.22, "HSE06-D3(BJ)": 7.97}}, {"state": "the adsorbed complex", "is": "a minimum off the path, the lowest that was found with the gas whole, which may lie at another site", "energy_eV": -1.36, "lengths_Å": {"O154–H155": 1.01, "O154–Hf102": 2.32, "H155–O121": 1.65}, "stiff_vibrations_per_cm": [1665, 2935, 3727], "bonded_neighbours_Å": {"Hf102": "O81 2.03, O114 2.08, O104 2.11, O96 2.15, O110 2.16, O90 2.25, O154 2.32", "O121": "H124 0.96, Hf98 2.09", "O154": "H156 0.97, H155 1.01, Hf102 2.32", "H155": "O154 1.01"}, "bader_charges_e": {"Hf102": 2.73, "O121": -1.27, "O154": -1.25, "H155": 0.65, "sum over the atoms from the gas": 0.01}, "gap_eV": {"r²SCAN+rVV10": 3.48, "HSE06-D3(BJ)": 4.44}, "dipole_e_Å": 0.5, "other_bonds_since_the_reactants": "Hf102–O154 formed"}, {"state": "the path's start", "is": "a minimum", "energy_eV": -1.29, "lengths_Å": {"H155–N128": 4.8, "Hf126–O154": 4.34, "O154–H155": 0.97, "Hf126–N128": 2.06}, "other_bonds_since_the_reactants": "Hf101–O154 formed"}, {"state": "the saddle", "is": "a saddle", "energy_eV": 0.1, "lengths_Å": {"H155–N128": 1.45, "Hf126–O154": 2.37, "O154–H155": 1.09, "Hf126–N128": 2.24}, "angles_deg": {"O154–H155–N128": 150, "Hf126–N128–H155": 73, "H155–O154–Hf126": 73, "N128–Hf126–O154": 64}, "imaginary_wavenumber_per_cm": 259, "stiff_vibrations_per_cm": [1591, 1945, 3820], "bonded_neighbours_Å": {"Hf126": "O120 1.92, O109 2.17, O154 2.37, N137 2.23, N128 2.24, N146 2.24, H155 2.29, C145 2.72", "N128": "C129 1.45, C127 1.46, Hf126 2.24", "O154": "H156 0.96, H155 1.09, Hf126 2.37", "H155": "O154 1.09, Hf126 2.29"}, "bader_charges_e": {"Hf126": 2.56, "N128": -1.25, "O154": -1.23, "H155": 0.58}, "gap_eV": {"r²SCAN+rVV10": 3.39, "HSE06-D3(BJ)": 4.45}, "dipole_e_Å": 0.43}, {"state": "the path's end", "is": "a minimum", "energy_eV": -0.94, "lengths_Å": {"H155–N128": 1.01, "Hf126–O154": 1.97, "O154–H155": 2.25, "Hf126–N128": 4.32}, "stiff_vibrations_per_cm": [1496, 3480, 3933], "bonded_neighbours_Å": {"Hf126": "O120 1.92, O154 1.97, O109 2.16, N146 2.15, N137 2.18, C145 2.65", "N128": "H155 1.01, C129 1.45, C127 1.45", "O154": "H156 0.95, Hf126 1.97", "H155": "N128 1.01"}, "bader_charges_e": {"Hf126": 2.56, "N128": -1.06, "O154": -1.28, "H155": 0.37}, "gap_eV": {"r²SCAN+rVV10": 3.51, "HSE06-D3(BJ)": 4.65}, "dipole_e_Å": 0.45}, {"state": "the surface after the step", "is": "a minimum", "lengths_Å": {"Hf126–O154": 1.94}, "stiff_vibrations_per_cm": [3970], "bonded_neighbours_Å": {"Hf126": "O120 1.93, O154 1.94, O109 2.15, N146 2.16, N137 2.18, C145 2.68, C136 2.87", "O154": "H156 0.95, Hf126 1.94"}, "bader_charges_e": {"Hf126": 2.56, "O154": -1.28}, "gap_eV": {"r²SCAN+rVV10": 4.13, "HSE06-D3(BJ)": 5.17}, "band_edges_from_the_vacuum_eV": {"r²SCAN+rVV10": {"highest_filled": -5.65, "lowest_empty": -1.52}, "HSE06-D3(BJ)": {"highest_filled": -6.29, "lowest_empty": -1.13}}, "dipole_e_Å": 0.49}, {"state": "the leaving gas", "is": "a molecule of C₂H₇N", "lengths_Å": {"H155–N128": 1.01}, "stiff_vibrations_per_cm": [1478, 3517], "bonded_neighbours_Å": {"N128": "H155 1.01, C127 1.45, C129 1.45", "H155": "N128 1.01"}, "bader_charges_e": {"N128": -1.03, "H155": 0.34}, "homo_lumo_gap_eV": {"r²SCAN+rVV10": 5.15, "HSE06-D3(BJ)": 5.61}}]}, "structures": {"about": "Positions in Å of the reacting groups and the atoms that hold them, with the vacuum along +z. The slab is periodic in its plane, so two bonded atoms may be printed a cell apart. The minima and saddles are r²SCAN+rVV10's.", "the path's start": "Hf101 5.12 10.56 14.90; O109 10.31 8.94 15.48; O120 8.02 8.99 16.78; Hf126 9.77 8.85 17.58; C127 7.96 8.12 19.96; N128 9.27 8.62 19.57; C129 10.10 8.80 20.74; H130 8.03 7.15 20.46; H131 7.46 8.81 20.66; H132 7.31 8.00 19.09; H133 9.65 9.52 21.44; H134 11.09 9.18 20.47; H135 10.24 7.86 21.29; N137 10.64 10.84 17.55; C145 12.06 7.54 17.88; N146 10.82 6.96 17.32; O154 5.80 10.54 17.11; H155 6.18 11.43 17.20; H156 6.59 9.93 17.14", "the saddle": "Hf101 5.14 10.57 14.80; O109 10.32 8.96 15.58; O120 8.04 8.68 16.72; Hf126 9.71 8.84 17.66; C127 8.35 6.96 19.90; N128 9.37 7.98 19.70; C129 10.27 8.05 20.84; H130 8.79 5.97 20.07; H131 7.72 7.19 20.77; H132 7.70 6.88 19.02; H133 9.71 8.22 21.77; H134 10.99 8.86 20.73; H135 10.84 7.12 20.97; N137 10.71 10.84 17.61; C145 12.10 7.56 17.82; N146 10.86 6.96 17.29; O154 8.20 10.04 19.04; H155 8.54 9.17 19.60; H156 7.34 9.86 18.66", "the path's end": "Hf101 5.14 10.57 14.80; O109 10.35 8.92 15.47; O120 8.08 8.79 16.75; Hf126 9.82 8.79 17.56; C127 11.96 7.74 22.02; N128 12.20 8.89 21.16; C129 12.81 9.99 21.88; H130 12.91 7.31 22.34; H131 11.38 7.97 22.92; H132 11.42 6.97 21.45; H133 12.24 10.31 22.77; H134 12.93 10.85 21.22; H135 13.81 9.70 22.22; N137 10.61 10.82 17.50; C145 12.13 7.52 17.87; N146 10.89 6.93 17.31; O154 9.51 8.67 19.50; H155 11.32 9.17 20.74; H156 8.88 8.54 20.20"}, "notes_on_the_results": {"doubts": ["In the adsorbed complex, from which the barrier counts, the gas is bonded to Hf102 and not to the reacting site. It binds there by 1.36 eV in r²SCAN+rVV10, so much of that value may be its release, and not the reaction's own barrier."]}, "run_times": ["search for the lowest product with the learned potential PET-MAD and D3(BJ), 2 runs (156 to 163 atoms): 668 to 860 s each on 16 vCPUs (AMD EPYC).", "first guesses at the step's saddles with the learned potential PET-MAD and D3(BJ), 2 runs (156 to 163 atoms): 468 to 783 s each on 16 vCPUs (AMD EPYC, Intel Xeon).", "relaxations with a learned potential, and not DFT, 3 runs (146 to 156 atoms): 23 to 112 s each on one shared H100.", "checks of the proposed structures with the learned potential PET-MAD and D3(BJ), 3 runs (156 to 163 atoms): 74 to 389 s each on 8 vCPUs (AMD EPYC, Intel Xeon).", "r²SCAN+rVV10 relaxation in our DFT code, with the learned potential PET-MAD choosing the steps, 15 runs (126 to 156 atoms): 44 to 271 s each on 16 vCPUs (AMD EPYC, Intel Xeon).", "r²SCAN+rVV10 single point in our DFT code, with a search for lower electronic states, 18 runs (126 to 156 atoms): 99 to 244 s each on 16 vCPUs (AMD EPYC, Intel Xeon).", "r²SCAN+rVV10 relaxation of a molecule in our DFT code, with the learned potential PET-MAD choosing the steps (37 atoms): 97 s on 16 vCPUs (AMD EPYC).", "r²SCAN+rVV10 single point of a molecule in our DFT code, with a search for lower electronic states (37 atoms): 53 s on 16 vCPUs (AMD EPYC).", "search for the step's paths with the learned potential PET-MAD and D3(BJ) (156 atoms): 9,435 s on 16 vCPUs (AMD EPYC).", "searches for saddles and their ends with a learned potential, and not DFT, 3 runs (156 atoms): 30 to 912 s each on one shared H100.", "turning groups about their bonds, with no energies: 3 s on 4 vCPUs (AMD EPYC).", "r²SCAN+rVV10 relaxation of a molecule in our DFT code, with the learned potential PET-MAD choosing the steps, 3 runs (3 to 10 atoms): 12 to 32 s each on 8 vCPUs (AMD EPYC, Intel Xeon).", "r²SCAN+rVV10 single point of a molecule in our DFT code, with a search for lower electronic states, 3 runs (3 to 10 atoms): 15 to 26 s each on 8 vCPUs (AMD EPYC).", "r²SCAN+rVV10 search for saddles and their ends in our DFT code, with the learned potential PET-MAD choosing the steps (156 atoms): 1,665 s on 16 vCPUs (AMD EPYC).", "rev-vdW-DF2 single point of a molecule in our DFT code, with a search for lower electronic states, 2 runs (3 to 10 atoms): 11 to 22 s each on 8 vCPUs (AMD EPYC, Intel Xeon).", "RPBE single point of a molecule in our DFT code, with a search for lower electronic states, 2 runs (3 to 10 atoms): 6 to 13 s each on 8 vCPUs (AMD EPYC).", "HSE06-D3(BJ) single point of a molecule in our DFT code, with a search for lower electronic states, 2 runs (3 to 10 atoms): 12 to 31 s each on 8 vCPUs (AMD EPYC).", "ωB97M-V single point of a molecule in our DFT code, with a search for lower electronic states, 2 runs (3 to 10 atoms): 34 to 73 s each on 8 vCPUs (AMD EPYC).", "rev-vdW-DF2 single point in our DFT code, with a search for lower electronic states (153 atoms): 105 s on 16 vCPUs (AMD EPYC).", "RPBE single point in our DFT code, with a search for lower electronic states (153 atoms): 84 s on 16 vCPUs (AMD EPYC).", "HSE06-D3(BJ) single point in our DFT code, with a search for lower electronic states (153 atoms): 23 s on one H200.", "ωB97M-V single point in our DFT code, with a search for lower electronic states (153 atoms): 56 s on one H200.", "rev-vdW-DF2 single points on 4 structures in our DFT code, with a search for lower electronic states (156 atoms): 383 s on 16 vCPUs (AMD EPYC).", "RPBE single points on 4 structures in our DFT code, with a search for lower electronic states (156 atoms): 315 s on 16 vCPUs (AMD EPYC).", "HSE06-D3(BJ) single points on 4 structures in our DFT code, with a search for lower electronic states (156 atoms): 108 s on one H200.", "ωB97M-V single points on 4 structures in our DFT code, with a search for lower electronic states (156 atoms): 208 s on one H200.", "r²SCAN+rVV10 force constants by finite differences in our DFT code, 5 runs (146 to 156 atoms): 878 to 1,259 s each on 16 vCPUs (AMD EPYC).", "r²SCAN+rVV10 force constants by finite differences in our DFT code, 2 runs (3 to 10 atoms): 35 to 106 s each on 8 vCPUs (AMD EPYC)."]}